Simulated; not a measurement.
{"formula": "Mg2Al2S5", "space_group": "P-3m1", "property": "doping limits", "method": {"name": "r²SCAN+rVV10 supercells of the charged native defects, at one k-point, corrected for their size, and set against HSE06's band edges", "program": "VASP 6.6.1, with our DFT code for the band edges and the permittivity, and pydefect 0.10.1 for the correction", "known_error": "Where two crystals' limits differed by 0.75 eV or more, the one with the lower value had reached the higher measured carrier density in 26 of 26 p-type pairs, mostly against three oxides, and 36 of 47 n-type ones, and in wide gaps the limits can be too hopeful by 0.7 eV or more."}, "notes": ["The limits are from vacancies of Mg, Al and S; interstitial Mg, Al and S; the antisites S on Mg, S on Al, Mg on S, Al on S, Al on Mg and Mg on Al. Net charges are in brackets, with any spin. With its electrons paired, each is taken at its usual charges, or, if it has none, at growing charges of both signs, up to one that is too great for it, and beyond 4 only as far as its ions' full charges lead. Unpaired electrons are tried where one of those states has a level for them. A listed state needn't be the defect's stable one anywhere in the gap, and at a high charge may include carriers that the host traps beside it. The supercell has 63 atoms, and its images lie 9.7 Å apart. There, at one mean-value k-point, away from Γ, VASP relaxed 101 defect structures with PBEsol, and then, with r²SCAN+rVV10, each defect's best at each charge that it held. A relaxation stops, often at its first step in the second functional, once it is predicted to gain under 4 meV more in the first or 8 meV in the second, and that gain is counted. One that runs out of steps may have up to 50 meV left. The size correction (after Kumagai and Oba) uses a static permittivity of 6.6 to 9.6 by axis.", "A limit is the Fermi level at which the first of these native defects costs nothing, and says nothing of whether a dopant dissolves or is shallow.", "The remaining notes are on the crystal's structure and ground state.", "The gap in r²SCAN+rVV10 is typically 20 to 30% too narrow, by our tests."], "structure": {"cell": {"a": 3.683, "c": 15.205}, "sites": [["Mg", "2d", "1/3", "2/3", 0.0992], ["Al", "2d", "1/3", "2/3", 0.6692], ["S", "1a", 0, 0, 0], ["S", "2d", "1/3", "2/3", 0.3934], ["S", "2d", "1/3", "2/3", 0.811]], "relaxed_in": "r²SCAN+rVV10", "starting_structure": "a calculated one, made by putting other elements into a structure from the Materials Project or the Crystallography Open Database and relaxing it with the learned potential PET-OMat"}, "values": {"host_band_gap_eV": 2.94, "p_type_limit_above_valence_band_eV": 0.95, "n_type_limit_below_conduction_band_eV": 0.74, "growth_for_these_limits": "the best for each doping"}, "ground_state": {"method": "r²SCAN+rVV10", "program": "our DFT code", "energy_above_hull_meV_per_atom": 29, "magnetic_order": "none"}, "notes_on_the_results": {"notes": ["Aligned by the mean electrostatic potential, HSE06's valence-band top lies 0.41 eV below r²SCAN+rVV10's, and its conduction-band bottom 0.09 eV above r²SCAN+rVV10's, whose gap is 2.44 eV with the supercell's settings. The chemical potentials are bounded by the crystal's competing phases, calculated in our DFT code with r²SCAN+rVV10 at 0 K. Any lower form of its own formula is ignored. These energies put the crystal 29 meV per atom above its competing phases of other formulas, which is within the functional's error, so it is taken as level with them, which narrows the chemical potentials' range or fixes them.", "p-type limit: 0.95 eV, counted from the valence-band top into the gap. With the Fermi level there, Al on Mg (+) costs nothing. This is with chemical potentials, counted from the elements at 0 K, of −3.40 eV for Mg, −3.25 eV for Al and 0.00 eV for S, in equilibrium with elemental S, solid MgS from the Materials Project and solid MgAl₂S₄ from the Materials Project.", "In that growth, with the Fermi level at the valence-band top, the formation energies, in the order in which the donors would pin it, are −0.95 eV for Al on Mg (+), −0.01 eV for the S vacancy (2+), 0.03 eV for interstitial Al (3+), 0.27 eV for S on Mg (2+), 0.76 eV for interstitial Mg (2+), 2.01 eV for Mg on S (4+), 2.53 eV for Al on S (5+), 2.78 eV for Al on S (4+, spin 1/2), 1.59 eV for interstitial Al (2+, spin 1/2), 2.49 eV for Al on S (3+), 3.31 eV for Mg on S (3+, spin 1/2), 1.25 eV for S on Al (+), 1.38 eV for S on Mg (+, spin 1/2), 3.51 eV for Mg on S (2+), 4.41 eV for Al on S (2+, spin 1/2), 2.88 eV for interstitial Mg (+, spin 1/2) and 6.07 eV for Al on S (+). Where a defect costs more at a greater charge, by these energies it never takes that charge with the Fermi level in the gap. For a lower form of Al on S (5+) there is only a rough estimate from PBEsol, by which it would pin the Fermi level later. Al on Mg (+) has 6 S at 2.42 to 2.46 Å, where Mg had 6 S at 2.53 to 2.61 Å.", "n-type limit: 0.74 eV, counted from the conduction-band bottom into the gap. With the Fermi level there, Mg on Al (−) costs nothing. This is with chemical potentials, counted from the elements at 0 K, of −1.23 eV for Mg, 0.00 eV for Al and −2.16 eV for S, in equilibrium with elemental Al, solid MgS from the Materials Project and solid MgAl₂S₄ from the Materials Project.", "In that growth, with the Fermi level at the conduction-band bottom, the formation energies, in the order in which the acceptors would pin it, are −0.74 eV for Mg on Al (−), 0.11 eV for the Al vacancy (3−), 0.90 eV for Al on S (3−), 0.69 eV for the Mg vacancy (2−), 0.96 eV for the S vacancy (2−), 1.50 eV for Al on S (2−, spin 1/2), 1.58 eV for interstitial S (2−), 3.19 eV for Mg on S (4−), 1.64 eV for the Al vacancy (2−, spin 1/2), 3.51 eV for S on Mg (4−), 3.03 eV for Mg on S (3−, spin 1/2), 4.11 eV for S on Mg (3−, spin 1/2), 1.40 eV for the S vacancy (−, spin 1/2), 3.50 eV for Mg on S (2−), 1.88 eV for Al on S (−), 4.84 eV for S on Mg (2−), 2.56 eV for the Mg vacancy (−, spin 1/2), 3.85 eV for Mg on S (−, spin 1/2) and 6.26 eV for S on Mg (−, spin 1/2). Where a defect costs more at a greater charge, by these energies it never takes that charge with the Fermi level in the gap. For a lower form of S on Mg (2−) there is only a rough estimate from PBEsol, by which it would pin the Fermi level later. Mg on Al (−) has 4 S at 2.31 to 2.47 Å, where Al had 4 S at 2.16 to 2.33 Å.", "HSE06 often falls short in a gap this wide. DD-RSH-CAM, a hybrid whose exact exchange follows the crystal's screening in r²SCAN, puts the band edges 3.7 eV apart, by our DFT code and without spin–orbit coupling. With its edges in place of HSE06's, the same defects would give a p-type limit of 1.36 eV and an n-type limit of 1.06 eV. In our tests on four oxides and nitrides, published n-type limits lay within about 0.2 eV of DD-RSH-CAM's, and three p-type ones between the two hybrids'.", "S on Mg (4+), S on Mg (3+), S on Al (3+) and S on Al (2+) are left out, since each doesn't hold that charge here, and takes electrons from the valence band or from distant atoms. S on Mg (5−) is left out, since it doesn't hold that charge here, and gives electrons to the conduction band or to distant atoms. Whether a defect holds a charge was tested only in PBEsol or r²SCAN, so a state that is left out might be held with the Fermi level between r²SCAN's band edge and HSE06's."]}, "run_times": {"this_property": ["Our DFT code, r²SCAN single point, 2 runs (9 atoms): 6 s (300 k-points) and 8 s (72 k-points) on 4 vCPUs (AMD EPYC).", "Our DFT code, r²SCAN single point with band energies, 2 runs (9 atoms, 72 k-points): 7 s (bands at 26 k-points) and 11 s (bands at 74 k-points) on 4 vCPUs (AMD EPYC).", "Our DFT code, HSE06 single point with band energies (9 atoms, 72 k-points, bands at 1 k-point): 22 s on 16 vCPUs (AMD EPYC).", "Our DFT code, r²SCAN single point with band energies (9 atoms, 144 k-points, bands at 4 k-points): 6 s on 4 vCPUs (Intel Xeon 6975P-C).", "Our DFT code, r²SCAN DFPT Γ-point phonons, permittivity and Born charges with their ground state (9 atoms, 144 k-points, further k-points of its own for the field's response): 74 s on 4 vCPUs (Intel Xeon 6975P-C).", "pydefect, finite-size charge corrections, 137 runs: 2 to 4 s each on 4 vCPUs, summing to 5.1 min.", "Our DFT code, r²SCAN DFPT permittivity and Born charges with their ground state (9 atoms, 144 k-points, further k-points of its own for the field's response): 79 s on 4 vCPUs (AMD EPYC 7R43).", "Our DFT code, RPA@r²SCAN dielectric matrix at one q-point with its ground state (9 atoms, 9 k-points, 745 empty bands, 150 eV screening cutoff): 12 s on 16 vCPUs (AMD EPYC).", "Our DFT code, DD-RSH-CAM single point (9 atoms, 72 k-points): 13 s on 16 vCPUs (AMD EPYC).", "Our DFT code, DD-RSH-CAM's screened stand-in single point with band energies (9 atoms, 72 k-points, bands at 1 k-point): 27 s on 16 vCPUs (Intel Xeon).", "Its runs, timed or not, include those on the perfect crystal, and any on an element, but not those behind its hull of competing phases."]}}